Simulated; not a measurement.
{"formula": "RbMnSbSe3", "space_group": "Cmc2_1", "property": "Mössbauer parameters", "of": {"nucleus": "121Sb"}, "method": {"name": "r²SCAN+rVV10", "program": "dft", "known_error": "In our tests its isomer shifts missed 16 measured ones by 0.5 mm/s on average, and its quadrupole couplings missed 83 measured ones of various elements, three of them Sb's, by 10% in the median."}, "notes": ["The parameters are for atoms at rest. Velocities are for the γ ray of 37.13 keV. The coupling is eQVzz, for the ground level's tabulated quadrupole moment Q of −543 mb (Stone, IAEA, INDC(NDS)-0833, 2021).", "The hyperfine field rests on the calculated magnetic order, leaves out its orbital and dipolar parts, and isn't given as a value. At Sb in Pd₂MnSb it was 15% too large (Phys. Rev. C 13, OSTI 7362589).", "The isomer shift is against InSb, from the density at the nucleus by a straight line that is fitted to the measured shifts of 16 sites. In our tests that line put InSb itself at +0.47 mm/s, and not at zero. How well it ranks similar crystals hasn't been tested.", "Spin–orbit coupling is left out, which can move the gradients at and beside Sb. In our tests it moved some heavy elements' by next to nothing, and Bi's in Bi₂Se₃ by over half.", "The gradients are those of the magnetic state, whose order, uneven filling of the orbitals or slight distortion can give a site a gradient or an asymmetry that the structure's symmetry forbids.", "The remaining notes are on the crystal's structure and ground state.", "Without a U, the gap in r²SCAN+rVV10 of a compound with moments on an open d shell can be several times too narrow.", "r²SCAN+rVV10 can choose the wrong magnetic order, or give one to a crystal that really has none."], "values": {"sites": {"Sb": {"isomer_shift_mm_per_s": -7.45, "quadrupole_coupling_mm_per_s": 1.54, "Vzz_1e21_V_per_m2": -3.5, "asymmetry": 0.37, "Vzz_axis": "at 31° to its shortest bond (to Se)", "contact_hyperfine_field_T": null}}}, "structure": {"cell": {"a": 4.158, "b": 14.998, "c": 11.157}, "sites": [["Rb", "4a", 0, 0.2402, 0], ["Mn", "4a", 0, 0.0424, 0.4971], ["Sb", "4a", 0, 0.4975, 0.7457], ["Se", "4a", 0, 0.1268, 0.6905], ["Se", "4a", 0, 0.129, 0.3051], ["Se", "4a", 0, 0.4432, 0.5169]], "relaxed_in": "r²SCAN+rVV10", "starting_structure": "a calculated one, made by putting other elements into a structure from the Materials Project or the Crystallography Open Database and relaxing it with the learned potential PET-OMat"}, "ground_state": {"method": "r²SCAN+rVV10", "program": "dft", "energy_above_hull_meV_per_atom": 41, "magnetic_order": "antiferromagnetic"}, "notes_on_the_results": {"notes": ["At Sb the calculation gives a contact hyperfine field of size 0.1 T.", "By Löwdin's projections, Sb's valence shell holds 1.92 s and 2.45 p electrons, of which the p orbital along the axis of Vzz holds 0.82 electrons, and the two across it 0.82 each on average. These counts move charge from anions to cations, so they compare only between sites with like neighbours, and to about 0.03 electron. In our tests an imbalance of under 0.2 electron followed the gradient poorly. In a few test crystals an s electron was worth about −19 mm/s of shift, and a p electron +1."]}, "run_times": {"this_property": ["r²SCAN+rVV10 single point with electric field gradients (24 atoms, 60 k-points, spin-polarised): 88 s on 16 vCPUs (Intel Xeon).", "r²SCAN+rVV10 single point (24 atoms, 60 k-points, spin-polarised): 3.6 min on 16 vCPUs (Intel Xeon).", "Together these used 81 vCPU-minutes."]}}